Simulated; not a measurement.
{"formula": "C10S2Cl6", "space_group": "Pc", "property": "band gap", "method": {"name": "HSE06, without phonons or spin–orbit coupling, but for the values that name the coupling", "program": "dft", "known_error": ""}, "values": {"band_gap_eV": 2.73, "gap_type": "direct", "valence_top_at": "Γ", "conduction_bottom_at": "Γ", "least_direct_gap_eV": 2.73, "band_gap_with_spin_orbit_eV": 2.73}, "structure": {"cell": {"a": 10.621, "b": 3.775, "c": 17.59, "beta": 120.99}, "sites": [["C", "2a", 0, 0.0169, 0], ["C", "2a", 0.037, 0.2738, 0.1379], ["C", "2a", 0.0927, 0.1359, 0.0875], ["C", "2a", 0.567, 0.3138, 0.0103], ["C", "2a", 0.6369, 0.1858, 0.9682], ["C", "2a", 0.6526, 0.4498, 0.0967], ["C", "2a", 0.7913, 0.1795, 0.0123], ["C", "2a", 0.8056, 0.4559, 0.1408], ["C", "2a", 0.8503, 0.0351, 0.9635], ["C", "2a", 0.882, 0.3095, 0.1009], ["S", "2a", 0.5399, 0.0256, 0.8602], ["S", "2a", 0.7275, 0.1189, 0.3573], ["Cl", "2a", 0.067, 0.1539, 0.4374], ["Cl", "2a", 0.1648, 0.3868, 0.2454], ["Cl", "2a", 0.2779, 0.1071, 0.1301], ["Cl", "2a", 0.379, 0.2995, 0.9557], ["Cl", "2a", 0.5621, 0.388, 0.6466], ["Cl", "2a", 0.8936, 0.3456, 0.7434]], "relaxed_in": "r²SCAN+rVV10", "starting_structure": "a calculated one from the Materials Cloud three-dimensional crystals database, as copied in the data set Massive Atomic Diversity"}, "ground_state": {"method": "r²SCAN+rVV10", "program": "dft", "energy_above_hull_meV_per_atom": 144, "band_gap_eV": 2.13, "magnetic_order": "none"}, "notes_on_the_results": {"notes": ["Spin–orbit coupling doesn't change the gap in r²SCAN on this structure, and so is taken not to change HSE06's."]}, "run_times": {"this_property": ["HSE06 single point with band energies (36 atoms, 18 k-points, bands at 9 k-points): 56 s on 32 vCPUs (Intel Xeon).", "r²SCAN single point (36 atoms, 18 k-points): 38 s on 4 vCPUs (Intel Xeon).", "r²SCAN single point (36 atoms, 60 k-points): 28 s on 16 vCPUs (Intel Xeon).", "r²SCAN single point with band energies, 2 runs (36 atoms, 18 k-points): 24 s (bands at 22 k-points) and 44 s (bands at 52 k-points) on 16 vCPUs (Intel Xeon).", "r²SCAN+SOC single point with band energies (36 atoms, 18 k-points, with a search for the band edges over many further k-points): 4.1 min on 16 vCPUs (Intel Xeon).", "Together these used 2.1 vCPU-hours.", "Of these, the runs added for a study of the band edges with spin–orbit coupling (methods run: r²SCAN, r²SCAN+SOC) used 94 vCPU-minutes.", "A calculation may also rest on runs that weren't added for it."]}}